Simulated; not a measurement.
{"formula": "TeSe3O9", "space_group": "Cc", "property": "electronic permittivity and Born charges", "method": {"name": "HSE06 perturbation theory, with the ions held, on the structure from r²SCAN", "program": "dft", "known_error": "In our tests of HSE06 on 19 crystals without moments, the electronic permittivity was typically 2% from the measured one, and at worst 35% too low."}, "notes": ["The indices and the reflectance, at normal incidence, hold well below the gap and above the vibrations, and the polarisability is by Clausius and Mossotti's relation. A single permittivity is a mean over directions, and the single index and the reflectance follow from the mean electronic permittivity. The principal indices are listed lowest first, and the birefringence is their spread.", "Tensors have x along a and y in the plane of a and b, and a Born tensor is that of the atom at its site's listed position, with a row for each direction of the field. An element's sites are numbered in the structure's order.", "The structure's stability wasn't tested in HSE06.", "The values leave out spin–orbit coupling.", "The remaining notes are on the crystal's structure and ground state.", "The gap in r²SCAN is typically 20 to 30% too narrow, by our tests."], "caution": "The crystal's structure or ground state is in some doubt; see the notes after the results.", "values": {"electronic_permittivity": 3.69, "refractive_index": 1.92, "principal_refractive_indices": [1.88, 1.92, 1.959], "birefringence": 0.078, "reflectance_below_the_gap": 0.099, "electronic_polarisability_Å3_per_formula_unit": 21.8, "electronic_permittivity_tensor": [[3.55, 0, -0.06], [0, 3.69, 0], [-0.06, 0, 3.82]], "born_charges_e": [{"site": "Te", "mean": 5.81, "tensor": [[5.56, 0.44, 0.88], [-0.39, 6.13, 0.55], [-2.12, 1.07, 5.74]]}, {"site": "Se1", "mean": 3.06, "tensor": [[2.34, -0.01, -1.55], [-0.43, 3.46, -0.05], [-0.71, -0.19, 3.37]]}, {"site": "Se2", "mean": 3.7, "tensor": [[2.99, 0.54, -0.1], [1.4, 4.03, 0.22], [0.64, 1.07, 4.07]]}, {"site": "Se3", "mean": 3.88, "tensor": [[4.46, 0.26, -0.18], [1.55, 3.0, 0.61], [1.25, -0.8, 4.19]]}, {"site": "O1", "mean": -1.47, "tensor": [[-1.94, 0.38, -0.14], [0.73, -1.47, 0.15], [-0.64, 0.27, -1.0]]}, {"site": "O2", "mean": -2.04, "tensor": [[-1.14, -0.24, -0.04], [-0.63, -3.29, -1.27], [-0.22, -1.57, -1.68]]}, {"site": "O3", "mean": -2.05, "tensor": [[-1.92, -0.68, 0.24], [-0.61, -2.7, 0.73], [0.56, 1.14, -1.54]]}, {"site": "O4", "mean": -1.95, "tensor": [[-3.46, -0.09, -0.4], [-1.18, -1.12, -0.37], [-0.35, -0.03, -1.28]]}, {"site": "O5", "mean": -1.81, "tensor": [[-0.9, -0.49, 0.76], [-0.3, -1.03, 0.72], [0.82, 1.52, -3.51]]}, {"site": "O6", "mean": -1.7, "tensor": [[-1.87, -0.51, -0.54], [-0.82, -1.71, -0.41], [-0.21, -0.24, -1.51]]}, {"site": "O7", "mean": -2.14, "tensor": [[-1.16, -0.05, -0.26], [0.06, -2.39, -1.45], [-0.07, -1.79, -2.89]]}, {"site": "O8", "mean": -1.34, "tensor": [[-1.46, -0.28, 0.11], [-1.11, -1.46, -0.22], [0.24, -0.11, -1.11]]}, {"site": "O9", "mean": -1.93, "tensor": [[-1.48, -0.8, 1.22], [-0.38, -1.47, 0.75], [0.8, 0.94, -2.85]]}]}, "structure": {"cell": {"a": 12.935, "b": 8.326, "c": 10.275, "beta": 135.71}, "sites": [["Te", "4a", 0, -0.0566, 0], ["Se", "4a", 0.074, 0.2531, 0.8427], ["Se", "4a", 0.1565, 0.2922, 0.2462], ["Se", "4a", 0.3238, 0.1433, 0.6599], ["O", "4a", 0.0299, 0.4193, 0.1717], ["O", "4a", 0.0587, 0.1014, 0.1817], ["O", "4a", 0.1019, 0.0631, 0.9497], ["O", "4a", 0.2004, 0.1573, 0.6852], ["O", "4a", 0.2494, 0.2951, 0.4947], ["O", "4a", 0.3125, 0.4926, 0.3046], ["O", "4a", 0.4665, 0.2447, 0.857], ["O", "4a", 0.4593, 0.1585, 0.3363], ["O", "4a", 0.451, 0.308, 0.1063]], "relaxed_in": "r²SCAN", "starting_structure": "a calculated one from the Alexandria database"}, "ground_state": {"method": "r²SCAN", "program": "dft", "energy_above_hull_meV_per_atom": 96, "magnetic_order": "none"}, "notes_on_the_results": {"notes": ["The remaining notes are on the crystal's structure and ground state.", "The crystal's relaxation moved far from the starting structure."]}, "run_times": {"this_property": ["HSE06 single point (26 atoms, 16 k-points): 39 s on 16 vCPUs (AMD EPYC).", "HSE06 DFPT permittivity and Born charges with their ground state (26 atoms, 16 k-points, further k-points of its own for the field's response): 1.8 min on 32 vCPUs (AMD EPYC).", "Together these used 68 vCPU-minutes."]}}